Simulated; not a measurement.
{"formula": "MnP3", "space_group": "Pnma", "property": "electric field gradients and quadrupole couplings", "method": {"name": "r²SCAN", "program": "dft", "known_error": "In our tests on 74 crystals, none a known magnet or with a U, 83 quadrupole couplings lay typically 10% from the measured ones, but small ones can be far off, and in four salts with nearly degenerate d orbitals Fe's Mössbauer splittings were mostly 1.6 to 3 times too large."}, "notes": ["The gradients are for atoms at rest. Vzz is the tensor's principal value of largest size. A coupling is the size of eQVzz/h, for the isotope's tabulated quadrupole moment Q (Stone, IAEA, INDC(NDS)-0833, 2021). A site's number counts its element's sites in the structure's order.", "The gradients are those of the magnetic state, whose order, uneven filling of the orbitals or slight distortion can give a site a gradient or an asymmetry that the structure's symmetry forbids. Where it makes a site's atoms differ, the largest is given. An NQR line leaves out the hyperfine field of that order, which would split it.", "The remaining notes are on the crystal's structure and ground state.", "r²SCAN can give a metal moments that are too large, or that the real one lacks, and can choose the wrong order."], "caution": "Some of these results are doubtful; see the notes after them.", "values": {"sites": {"Mn": {"Vzz_1e21_V_per_m2": 4.46, "asymmetry": 0.29, "Vzz_axis": "along b", "isotope": "55Mn", "quadrupole_coupling_size_MHz": 35.6, "highest_NQR_line_MHz": 10.5}, "P1": {"Vzz_1e21_V_per_m2": -6.61, "asymmetry": 0.14}, "P2": {"Vzz_1e21_V_per_m2": -5.88, "asymmetry": 0.95}, "P3": {"Vzz_1e21_V_per_m2": 6.56, "asymmetry": 0.23}}}, "structure": {"cell": {"a": 14.924, "b": 3.228, "c": 4.881}, "sites": [["Mn", "4c", 0.1516, 0.25, 0.1592], ["P", "4c", 0.0145, 0.25, 0.348], ["P", "4c", 0.2946, 0.25, 0.9728], ["P", "4c", 0.3799, 0.25, 0.3457]], "relaxed_in": "r²SCAN", "starting_structure": "a guess, made by putting other elements into another crystal's structure, and relaxing or resizing it with learned potentials"}, "ground_state": {"method": "r²SCAN", "program": "dft", "energy_above_hull_meV_per_atom": 34, "magnetic_order": "antiferromagnetic"}, "notes_on_the_results": {"notes": ["By Löwdin's projections, Mn's d orbitals hold 5.96 electrons, and dxy + dx²−y² − (dxz + dyz)/2 − dz² is +0.09, with z along the axis of Vzz. These counts move charge from anions to cations, so they compare only between sites with like neighbours, and to about 0.03 electron. A positive imbalance makes Vzz more positive, but uneven p orbitals, which aren't counted, often outweigh it.", "At P1, P2 and P3, a coarser mesh of k-points may change the gradient by up to a quarter, or by 0.04 × 10²¹ V/m² where it is small.", "Where the asymmetry is near 1, Vzz's sign and axis say little.", "The remaining notes are on the crystal's structure and ground state.", "Learned potentials relaxed some other structures of this formula and put them higher, and DFT didn't calculate them, so one may still be lower."]}, "run_times": {"this_property": ["r²SCAN single point with electric field gradients, 2 runs (16 atoms, spin-polarised): 45 s (390 k-points) and 75 s (756 k-points) on 16 vCPUs (AMD EPYC).", "r²SCAN single point (16 atoms, 390 k-points, spin-polarised): 55 s on 16 vCPUs (AMD EPYC).", "Together these used 47 vCPU-minutes."]}}